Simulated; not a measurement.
{"formula": "SrMn3(P2O7)2", "space_group": "P2_1/c", "property": "phonon spectrum", "method": {"name": "harmonic phonons by finite displacements in r²SCAN+U", "program": "The DFT code for the forces and phonopy 4.13 for the interpolation, with our own scripts for the force constants and sums", "known_error": "In our tests of r²SCAN on magnetic insulators, mostly with a U, the highest optical frequency at Γ, without any longitudinal shift, was typically 1% from the measured one and at worst 35% (17 crystals), and the entropy, which lacks the spins' part, up to 22% too low (4)."}, "notes": ["The force constants are from frozen waves at 8 distinct wavevectors, on a superlattice that is at least 15 Å across.", "The LO–TO splitting is from Born charges and ε∞ found by perturbation theory with PBEsol+U, on the crystal as relaxed in PBEsol+U, with a U of 3.9 eV on Mn, so the longitudinal modes and the highest frequency are less sure than the rest.", "The optical frequencies at Γ are without the shift of the longitudinal modes.", "The sums over the modes are given whether or not the crystal survives to each temperature, and leave out anharmonicity, thermal expansion and the spins' part.", "The forces are those of its calculated ferrimagnetic order at 0 K.", "An instability between the calculated wavevectors could be missed, as could a weak one to a uniform strain.", "The Debye temperature is that of a Debye spectrum with the same mean frequency, and can lie far from the usual one, which rests on the sound waves.", "The dispersion's lines are in the reciprocal axes of the conventional cell, and run from Γ up to the wave that doubles the primitive cell. A point with * is interpolated, which is least sure for the lowest branches, and can make a real mode imaginary. At ζ = 0 the longitudinal modes have their shift for that direction. Only the lowest and the highest modes are listed, and … stands for the rest.", "Wavevectors q are in the reciprocal axes of the conventional cell.", "The remaining notes are on the crystal's structure and ground state.", "In our tests on oxides of divalent Mn or Ni, the gap in r²SCAN with a U was mostly too narrow, by up to 1.8 eV.", "r²SCAN+U can choose the wrong magnetic order, or give one to a crystal that really has none."], "caution": "The crystal's structure or ground state is in some doubt; see the notes after the results.", "values": {"has_imaginary_modes": false, "highest_frequency_cm-1": 1223, "optical_frequencies_at_gamma_cm-1": [76, 86, 97, 99, 100, 106, 107, 111, 118, 119, 127, 128, 129, 130, 133, 138, 139, 143, 143, 153, 154, 158, 162, 164, 165, 173, 174, 177, 182, 183, 183, 192, 195, 195, 200, 206, 210, 211, 214, 216, 220, 222, 225, 230, 235, 240, 244, 245, 245, 247, 248, 264, 270, 271, 275, 279, 280, 345, 350, 356, 361, 362, 367, 368, 368, 371, 381, 388, 397, 440, 446, 458, 458, 461, 461, 470, 482, 505, 505, 508, 509, 524, 527, 530, 533, 546, 546, 552, 555, 561, 564, 572, 579, 591, 600, 604, 606, 717, 719, 728, 728, 919, 921, 925, 929, 991, 994, 1006, 1012, 1023, 1027, 1032, 1039, 1055, 1059, 1067, 1068, 1084, 1086, 1094, 1124, 1127, 1131, 1136, 1138, 1158, 1164, 1170, 1213], "highest_longitudinal_frequency_at_gamma_cm-1": 1223, "frequencies_at_zone_boundary_cm-1": {"q = (0, 0, 1/2)": [60, 60, 62, 62, 95, 95, 98, 98, 110, 110, 115, 115, 122, 122, 126, 126, 132, 132, 136, 136, 141, 141, 150, 150, 158, 158, 166, 166, 174, 174, 179, 179, 184, 184, 192, 192, 199, 199, 204, 204, 210, 210, 220, 220, 220, 220, 229, 229, 242, 242, 245, 245, 260, 260, 271, 271, 282, 282, 302, 302, 345, 345, 359, 359, 364, 364, 371, 371, 375, 375, 395, 395, 440, 440, 458, 458, 462, 462, 476, 476, 505, 505, 508, 508, 527, 527, 533, 533, 545, 545, 558, 558, 568, 568, 574, 574, 594, 594, 605, 605, 718, 718, 729, 729, 917, 917, 932, 932, 1000, 1000, 1009, 1009, 1027, 1027, 1032, 1032, 1060, 1060, 1068, 1068, 1090, 1090, 1117, 1117, 1134, 1134, 1144, 1144, 1162, 1162, 1216, 1216], "q = (0, 1/2, 0)": [64, 64, 71, 71, 88, 88, 91, 91, 107, 107, 109, 109, 124, 124, 126, 126, 130, 130, 133, 133, 145, 145, 156, 156, 164, 164, 173, 173, 179, 179, 183, 183, 186, 186, 190, 190, 200, 200, 206, 206, 212, 212, 216, 216, 225, 225, 226, 226, 238, 238, 242, 242, 248, 248, 271, 271, 273, 273, 289, 289, 350, 350, 356, 356, 364, 364, 375, 375, 379, 379, 390, 390, 448, 448, 452, 452, 466, 466, 472, 472, 505, 505, 508, 508, 528, 528, 530, 530, 552, 552, 559, 559, 568, 568, 578, 578, 598, 598, 606, 606, 722, 722, 726, 726, 919, 919, 940, 940, 993, 993, 1009, 1009, 1026, 1026, 1037, 1037, 1060, 1060, 1066, 1066, 1082, 1082, 1116, 1116, 1140, 1140, 1144, 1144, 1162, 1162, 1201, 1201], "q = (1/2, 0, 1/2)": [67, 67, 76, 76, 96, 96, 101, 101, 106, 106, 111, 111, 114, 114, 124, 124, 132, 132, 141, 141, 143, 143, 151, 151, 156, 156, 168, 168, 175, 175, 185, 185, 192, 192, 195, 195, 203, 203, 205, 205, 211, 211, 216, 216, 221, 221, 228, 228, 232, 232, 245, 245, 259, 259, 272, 272, 274, 274, 277, 277, 342, 342, 364, 364, 369, 369, 371, 371, 381, 381, 394, 394, 440, 440, 457, 457, 460, 460, 475, 475, 506, 506, 509, 509, 523, 523, 537, 537, 552, 552, 554, 554, 573, 573, 583, 583, 594, 594, 606, 606, 716, 716, 733, 733, 919, 919, 945, 945, 995, 995, 1011, 1011, 1026, 1026, 1034, 1034, 1058, 1058, 1072, 1072, 1086, 1086, 1112, 1112, 1124, 1124, 1144, 1144, 1167, 1167, 1208, 1208], "q = (1/2, 1/2, 0)": [69, 69, 84, 84, 93, 93, 101, 101, 103, 103, 107, 107, 117, 117, 124, 124, 140, 140, 143, 143, 149, 149, 153, 153, 164, 164, 165, 165, 175, 175, 179, 179, 188, 188, 192, 192, 198, 198, 201, 201, 209, 209, 212, 212, 222, 222, 227, 227, 237, 237, 243, 243, 255, 255, 262, 262, 275, 275, 281, 281, 349, 349, 363, 363, 372, 372, 375, 375, 378, 378, 395, 395, 444, 444, 454, 454, 464, 464, 473, 473, 502, 502, 510, 510, 528, 528, 530, 530, 547, 547, 556, 556, 564, 564, 576, 576, 601, 601, 604, 604, 722, 722, 729, 729, 923, 923, 933, 933, 1003, 1003, 1010, 1010, 1026, 1026, 1035, 1035, 1061, 1061, 1073, 1073, 1082, 1082, 1108, 1108, 1128, 1128, 1144, 1144, 1169, 1169, 1201, 1201], "q = (1/2, 0, 0)": [70, 72, 77, 78, 84, 92, 100, 103, 105, 109, 112, 112, 123, 127, 128, 130, 131, 133, 136, 136, 138, 146, 150, 156, 158, 166, 168, 171, 173, 177, 178, 179, 179, 183, 192, 192, 203, 204, 207, 207, 209, 210, 210, 211, 215, 224, 225, 226, 241, 241, 246, 250, 255, 255, 260, 270, 272, 277, 286, 291, 339, 345, 356, 359, 368, 371, 376, 377, 377, 386, 390, 396, 440, 440, 449, 459, 461, 462, 470, 483, 503, 504, 508, 511, 526, 528, 529, 531, 548, 555, 557, 559, 566, 574, 577, 589, 593, 594, 604, 607, 714, 717, 730, 735, 922, 925, 926, 942, 1000, 1006, 1013, 1016, 1027, 1028, 1034, 1037, 1056, 1059, 1070, 1083, 1084, 1093, 1093, 1119, 1119, 1130, 1139, 1152, 1161, 1161, 1198, 1211], "q = (0, 1/2, 1/2)": [74, 74, 80, 80, 86, 86, 93, 93, 94, 94, 109, 109, 114, 114, 134, 134, 134, 134, 140, 140, 147, 147, 153, 153, 162, 162, 169, 169, 177, 177, 178, 178, 191, 191, 196, 196, 198, 198, 200, 200, 205, 205, 219, 219, 222, 222, 233, 233, 241, 241, 243, 243, 251, 251, 265, 265, 278, 278, 290, 290, 348, 348, 356, 356, 367, 367, 374, 374, 380, 380, 389, 389, 445, 445, 450, 450, 468, 468, 470, 470, 506, 506, 506, 506, 529, 529, 530, 530, 551, 551, 561, 561, 572, 572, 573, 573, 598, 598, 602, 602, 722, 722, 725, 725, 921, 921, 931, 931, 1000, 1000, 1009, 1009, 1027, 1027, 1032, 1032, 1065, 1065, 1065, 1065, 1086, 1086, 1117, 1117, 1141, 1141, 1145, 1145, 1157, 1157, 1204, 1204], "q = (1/2, 1/2, 1/2)": [77, 77, 86, 86, 90, 90, 91, 91, 104, 104, 107, 107, 118, 118, 125, 125, 133, 133, 135, 135, 152, 152, 157, 157, 160, 160, 174, 174, 175, 175, 182, 182, 188, 188, 195, 195, 200, 200, 202, 202, 207, 207, 215, 215, 221, 221, 226, 226, 232, 232, 244, 244, 248, 248, 270, 270, 275, 275, 281, 281, 353, 353, 355, 355, 373, 373, 376, 376, 385, 385, 386, 386, 446, 446, 452, 452, 468, 468, 468, 468, 506, 506, 509, 509, 524, 524, 534, 534, 549, 549, 553, 553, 569, 569, 574, 574, 601, 601, 605, 605, 726, 726, 726, 726, 919, 919, 939, 939, 995, 995, 1010, 1010, 1027, 1027, 1032, 1032, 1065, 1065, 1066, 1066, 1084, 1084, 1111, 1111, 1136, 1136, 1138, 1138, 1168, 1168, 1203, 1203]}, "dispersion_cm-1": {"(ζ, 0, 0)": {"ζ = 0": [0, 0, 0, 76, 86, 97, 99, 100, 107, 109, 111, 118, 119, 127, 129, 130, 132, "…", 1148, 1158, 1164, 1192, 1213], "ζ = 1/4*": [40, 41, 68, 84, 86, 96, 96, 103, 104, 109, 111, 116, 119, 126, 127, "…", 1149, 1150, 1171, 1195, 1212], "ζ = 1/2": [70, 72, 77, 78, 84, 91, 100, 103, 105, 109, 112, 112, 123, 127, 128, "…", 1152, 1161, 1161, 1197, 1211]}, "(0, ζ, 0)": {"ζ = 0": [0, 0, 0, 76, 86, 97, 99, 105, 106, 107, 112, 118, 119, 128, 129, 129, 130, "…", 1138, 1158, 1170, 1198, 1213], "ζ = 1/4*": [36, 39, 58, 78, 85, 86, 96, 99, 103, 105, 111, 122, 122, 125, 127, "…", 1143, 1152, 1172, 1199, 1208], "ζ = 1/2": [64, 64, 71, 71, 88, 88, 91, 91, 107, 107, 109, 109, 124, 124, 126, 126, 130, 130, 133, 133, 145, 145, 156, 156, 164, 164, 173, 173, 179, 179, "…", 1116, 1116, 1140, 1140, 1144, 1144, 1162, 1162, 1201, 1201]}, "(0, 0, ζ)": {"ζ = 0": [0, 0, 0, 76, 86, 98, 99, 100, 107, 107, 111, 118, 119, 127, 128, 129, 133, "…", 1151, 1158, 1164, 1213, 1213], "ζ = 1/4*": [33, 33, 63, 75, 80, 95, 97, 99, 106, 110, 113, 115, 121, 123, 125, "…", 1139, 1152, 1155, 1165, 1215, 1215], "ζ = 1/2": [60, 60, 62, 62, 95, 95, 98, 98, 110, 110, 115, 115, 122, 122, 126, 126, 132, 132, 136, 136, 141, 141, 150, 150, 158, 158, 166, 166, 174, 174, "…", 1117, 1117, 1134, 1134, 1144, 1144, 1162, 1162, 1216, 1216]}}, "density_of_states": {"bin_width_cm-1": 100, "percent_of_modes": [6, 23, 17, 9, 6, 13, 2, 3, 0, 4, 10, 6, 1]}, "mean_frequency_cm-1": 473, "mean_frequency_by_element_cm-1": {"Sr": 118, "Mn": 186, "P": 641, "O": 511}, "debye_temperature_of_the_mean_frequency_K": 907, "widest_gap_cm-1": 181, "branch_groups": [{"branches": 60, "range_cm-1": [0, 321], "kinetic_energy_percent": {"O": 50, "Mn": 29, "P": 11}}, {"branches": 12, "range_cm-1": [339, 398], "kinetic_energy_percent": {"O": 88}}, {"branches": 8, "range_cm-1": [437, 483], "kinetic_energy_percent": {"O": 92}}, {"branches": 4, "range_cm-1": [502, 512], "kinetic_energy_percent": {"O": 75, "P": 24}}, {"branches": 4, "range_cm-1": [521, 537], "kinetic_energy_percent": {"O": 73, "P": 26}}, {"branches": 12, "range_cm-1": [545, 612], "kinetic_energy_percent": {"O": 75, "P": 23}}, {"branches": 4, "range_cm-1": [714, 735], "kinetic_energy_percent": {"P": 52, "O": 48}}, {"branches": 4, "range_cm-1": [916, 959], "kinetic_energy_percent": {"O": 80, "P": 20}}, {"branches": 8, "range_cm-1": [991, 1039], "kinetic_energy_percent": {"O": 86, "P": 14}}, {"branches": 16, "range_cm-1": [1055, 1223], "kinetic_energy_percent": {"O": 58, "P": 42}}], "zero_point_energy_meV_per_atom": 87.9, "vibrational_free_energy_meV_per_atom": {"50 K": 88, "100 K": 86, "200 K": 78, "298 K": 63, "600 K": -15, "1000 K": -169}, "vibrational_entropy_J_per_K_mol_atoms": {"50 K": 1.1, "100 K": 4.5, "200 K": 11.6, "298 K": 17.6, "600 K": 31.1, "1000 K": 42.7}, "isochoric_heat_capacity_J_per_K_mol_atoms": {"50 K": 2.7, "100 K": 7.4, "200 K": 13.2, "298 K": 16.7, "600 K": 21.7, "1000 K": 23.6}, "isochoric_specific_heat_at_298_K_J_per_g_K": 0.612, "mean_on_site_force_constant_N_per_m": {"Sr": 86, "Mn": 136, "P": 1016, "O": 351}, "rms_displacement_along_one_axis_at_298_K_Å": {"Sr": 0.094, "Mn": 0.084, "P": 0.072, "O": 0.095}, "rms_displacement_along_one_axis_at_0_K_Å": {"Sr": 0.043, "Mn": 0.045, "P": 0.041, "O": 0.059}, "rms_displacement_by_axis_at_298_K_Å": {"Sr": {"a": 0.084, "b": 0.104, "c": 0.088}, "Mn": {"a": 0.083, "b": 0.085, "c": 0.086}, "P": {"a": 0.072, "b": 0.075, "c": 0.069}, "O": {"a": 0.094, "b": 0.095, "c": 0.094}}}, "structure": {"cell": {"a": 7.69, "b": 7.819, "c": 9.662, "beta": 111.68}, "sites": [["Sr", "2a", 0, 0, 0], ["Mn", "2b", 0.5, 0, 0], ["Mn", "4e", 0.3078, 0.1201, 0.4668], ["P", "4e", 0.106, 0.061, 0.7044], ["P", "4e", 0.3803, 0.7044, 0.1925], ["O", "4e", 0.0889, 0.5212, 0.8], ["O", "4e", 0.1213, 0.1833, 0.5884], ["O", "4e", 0.1819, 0.6227, 0.1776], ["O", "4e", 0.2298, 0.117, 0.864], ["O", "4e", 0.3309, 0.8735, 0.1113], ["O", "4e", 0.4666, 0.5815, 0.1132], ["O", "4e", 0.4907, 0.7143, 0.359]], "relaxed_in": "r²SCAN+U (U = 1.7 eV on Mn)", "starting_structure": "a measured one from the Crystallography Open Database"}, "ground_state": {"method": "r²SCAN+U", "program": "dft", "energy_above_hull_meV_per_atom": 0, "magnetic_order": "ferrimagnetic", "kind_of_order_is_decided_in_this_method": false}, "notes_on_the_results": {"notes": ["The zone's boundary is listed only where a wave doubles the cell. The softest mode there has 36% of its kinetic energy on O, 23% on Mn, 22% on Sr and 19% on P.", "The remaining notes are on the crystal's structure and ground state.", "The magnetic order is undecided, since the lowest states are too close to rank with confidence.", "The gap depends on the order: in r²SCAN+U and on the same k-points, another state, with opposed spins and no net moment, has a gap that is 0.10 eV wider."]}, "run_times": {"this_property": ["r²SCAN+U single point, 307 runs (spin-polarised): from 26 s (44 atoms, 32 k-points) to 2.6 min (88 atoms, 16 k-points) on 16 vCPUs (AMD EPYC), summing to 7.0 h.", "PBEsol+U single point, 2 runs (44 atoms, spin-polarised): 15 s (3×3×3 k-mesh) and 29 s (72 k-points) on 16 vCPUs (AMD EPYC).", "PBEsol+U relaxation (44 atoms, 3×3×3 k-mesh, spin-polarised, 6 steps): 26 s on 16 vCPUs (AMD EPYC).", "PBEsol+U single point with band energies, 2 runs (44 atoms, 72 k-points, spin-polarised): 41 s (bands at 31 k-points) and 95 s (bands at 77 k-points) on 16 vCPUs (AMD EPYC).", "PBEsol+U DFPT permittivity and Born charges with their ground state (44 atoms, 3×3×3 k-mesh, further k-points of its own for the field's response, spin-polarised): 2.3 min on 16 vCPUs (AMD EPYC).", "phonopy, phonon spectrum and thermal properties from given force constants (44 atoms): 62 s on 4 vCPUs (Intel Xeon).", "phonopy, phonon density of states from given force constants (44 atoms): 15 s on 4 vCPUs (Intel Xeon).", "phonopy, phonon dispersion from given force constants (44 atoms): 3 s on 4 vCPUs (Intel Xeon).", "Together these used 114 vCPU-hours."]}}